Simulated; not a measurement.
{"formula": "NiCoP4O12", "space_group": "C2/c", "property": "electronic permittivity and Born charges", "method": {"name": "HSE06 perturbation theory, with the ions held, on the structure from r²SCAN+U (U = 2.4 eV on Ni and 2.3 eV on Co), in its magnetic order", "program": "dft", "known_error": "In our tests of HSE06 on 15 magnetic insulators, beside four in which it gave no value or didn't finish, the electronic permittivity was typically 6% from the measured one, and no crystal's mean error was much over 10%, except in two compounds of Eu, whose values were 20 and 51% too high."}, "notes": ["The indices and the reflectance, at normal incidence, hold well below the gap and above the vibrations, and the polarisability is by Clausius and Mossotti's relation. A single permittivity is a mean over directions, and the single index and the reflectance follow from the mean electronic permittivity. The principal indices are listed lowest first, and the birefringence is their spread.", "Tensors have x along a and y in the plane of a and b, and a Born tensor is that of the atom at its site's listed position, with a row for each direction of the field. An element's sites are numbered in the structure's order.", "The structure's stability wasn't tested in HSE06.", "The remaining notes are on the crystal's structure and ground state.", "In our tests on oxides, the gap in r²SCAN with a U missed measured ones by 0.5 eV on average, and was about as often too wide as too narrow.", "r²SCAN+U can choose the wrong magnetic order, or give one to a crystal that really has none."], "structure": {"cell": {"a": 11.72, "b": 8.29, "c": 9.875, "beta": 118.26}, "sites": [["Ni", "4c", 0.25, 0.25, 0], ["Co", "4e", 0, 0.5549, 0.25], ["P", "8f", 0.0092, 0.2365, 0.4761], ["P", "8f", 0.1962, 0.0074, 0.697], ["O", "8f", 0.0346, 0.3802, 0.4079], ["O", "8f", 0.0503, 0.2547, 0.9181], ["O", "8f", 0.0766, 0.1105, 0.1561], ["O", "8f", 0.1424, 0.1409, 0.5646], ["O", "8f", 0.2025, 0.4162, 0.8249], ["O", "8f", 0.2343, 0.0773, 0.8491]], "relaxed_in": "r²SCAN+U (U = 2.4 eV on Ni and 2.3 eV on Co)", "starting_structure": "a calculated one from the Alexandria database"}, "values": {"electronic_permittivity": 2.69, "refractive_index": 1.64, "principal_refractive_indices": [1.63, 1.643, 1.651], "birefringence": 0.021, "reflectance_below_the_gap": 0.059, "electronic_polarisability_Å3_per_formula_unit": 18.2, "electronic_permittivity_tensor": [[2.66, 0, 0.01], [0, 2.73, 0], [0.01, 0, 2.69]], "born_charges_e": [{"site": "Ni", "mean": 2.25, "tensor": [[2.24, 0.01, -0.15], [-0.11, 2.16, -0.05], [-0.23, 0.25, 2.35]]}, {"site": "Co", "mean": 2.51, "tensor": [[2.42, 0, -0.15], [0, 2.53, 0], [0.06, 0, 2.59]]}, {"site": "P1", "mean": 3.69, "tensor": [[3.6, 0.28, 0.12], [-0.38, 3.97, 0.2], [0.15, -0.39, 3.49]]}, {"site": "P2", "mean": 3.68, "tensor": [[3.55, -0.68, 0.4], [0.05, 3.79, 0.18], [0.29, 0.23, 3.7]]}, {"site": "O1", "mean": -1.52, "tensor": [[-1.18, -0.46, 0.31], [-0.35, -1.96, 0.55], [0.25, 0.67, -1.41]]}, {"site": "O2", "mean": -1.62, "tensor": [[-2.02, -0.07, 0.34], [-0.33, -1.29, 0.44], [0.36, 0.26, -1.54]]}, {"site": "O3", "mean": -1.75, "tensor": [[-1.61, 0.73, -0.54], [0.79, -2.07, 0.85], [-0.53, 0.77, -1.55]]}, {"site": "O4", "mean": -1.73, "tensor": [[-1.44, 0.68, -0.65], [0.55, -1.92, 0.9], [-0.57, 0.92, -1.83]]}, {"site": "O5", "mean": -1.65, "tensor": [[-2.18, -0.62, 0.05], [-0.41, -1.46, 0.4], [-0.09, 0.27, -1.3]]}, {"site": "O6", "mean": -1.49, "tensor": [[-1.04, 0.2, 0.12], [0.19, -1.4, -0.66], [0.23, -0.69, -2.03]]}]}, "ground_state": {"method": "r²SCAN+U", "program": "dft", "energy_above_hull_meV_per_atom": 0, "magnetic_order": "antiferromagnetic"}, "run_times": {"this_property": ["HSE06 single point (72 atoms, 4 k-points, spin-polarised): 14 min on 16 vCPUs (AMD EPYC).", "HSE06 DFPT permittivity and Born charges with their ground state (72 atoms, 4 k-points, further k-points of its own for the field's response, spin-polarised): 13 min on 32 vCPUs (AMD EPYC).", "Together these used 11 vCPU-hours."]}}